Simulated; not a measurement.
{"formula": "ScPd4Sn", "space_group": "C2/m", "property": "Mössbauer parameters", "of": {"nucleus": "119Sn"}, "method": {"name": "r²SCAN", "program": "dft", "known_error": "In our tests its isomer shifts missed 27 measured ones by 0.12 mm/s on average, and its splittings were typically a quarter off, and too large for tin(II)."}, "notes": ["The parameters are for atoms at rest. Velocities are for the γ ray of 23.87 keV. The splitting has the sign of eQVzz, for the excited level's tabulated quadrupole moment Q of −132 mb (Stone, IAEA, INDC(NDS)-0833, 2021).", "The isomer shift is against CaSnO₃ or SnO₂, from the density at the nucleus by a straight line that is fitted to the measured shifts of 27 sites. How well it ranks similar crystals hasn't been tested.", "Spin–orbit coupling is left out, which can move the gradients at and beside Sn. In our tests it moved some heavy elements' by next to nothing, and Bi's in Bi₂Se₃ by over half."], "structure": {"cell": {"a": 4.69, "b": 8.999, "c": 4.735, "beta": 97.8}, "sites": [["Sc", "2a", 0, 0, 0], ["Pd", "4g", 0, 0.3385, 0], ["Pd", "4h", 0, 0.1622, 0.5], ["Sn", "2d", 0, 0.5, 0.5]], "relaxed_in": "r²SCAN", "starting_structure": "a calculated one from the Alexandria database"}, "values": {"sites": {"Sn": {"isomer_shift_mm_per_s": 1.42, "quadrupole_splitting_mm_per_s": -0.4, "Vzz_1e21_V_per_m2": 4.66, "asymmetry": 0.48, "Vzz_axis": "along b (towards a neighbouring Pd)"}}}, "ground_state": {"method": "r²SCAN", "program": "dft", "energy_above_hull_meV_per_atom": 49, "magnetic_order": "none"}, "notes_on_the_results": {"notes": ["By Löwdin's projections, Sn's valence shell holds 1.32 s and 2.92 p electrons, of which the p orbital along the axis of Vzz holds 0.94 electrons, and the two across it 0.99 each on average. These counts move charge from anions to cations, so they compare only between sites with like neighbours, and to about 0.03 electron. In our tests an imbalance of under 0.2 electron followed the gradient poorly. In a few test crystals an s electron was worth about +3.6 mm/s of shift, and a p electron −0.4."]}, "run_times": {"this_property": ["r²SCAN single point with electric field gradients, 2 runs (6 atoms): 18 s (2,058 k-points) and 28 s (4,200 k-points) on 16 vCPUs (AMD EPYC).", "r²SCAN single point (6 atoms, 972 k-points): 41 s on 4 vCPUs (AMD EPYC).", "Together these used 15 vCPU-minutes."]}}